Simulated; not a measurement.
{"film": "MoSi2", "face": "tetragonal MoSi₂(112)", "precursor": "Mo((CH3)3CN)2(N(CH3)2)2", "co_reactants": ["SiH3Cl"], "about": "A calculated cycle of thermal atomic layer deposition (ALD), in growth on one face of the film itself, so it says nothing of nucleation on another material. Its values are calculated, and use a measurement only where they say so. The precursor and the process may never have been tried, and volatility wasn't calculated. * marks an adsorbed species, (g) a gas and (s) a solid. Formulas show which atoms are joined, and no multiple bonds.", "caveat": "In rev-vdW-DF2's tests of this slab with Cl, CO and an adatom, a finer k-mesh than the energies' moved an energy of adsorption by up to 0.02 eV (1.8%), a wider cell (where the site was the same) by 0.03 eV (2.3%), and more held layers by 0.09 eV (7.4%), where the percentages are of those energies' mean size. Its outer atoms shift off their symmetric places, in patterns that lie within 0.02 eV a cell of one another. The film is taken to be this form of the crystal, though it may grow in another, or be amorphous.", "series": ["Thermal ALD on tetragonal MoSi₂(112) with SiH3Cl, in which the metal's precursor changes", "Thermal ALD on tetragonal MoSi₂(112) from Mo((CH3)3CN)2(N(CH3)2)2, in which the co-reactant changes", "Thermal ALD from Mo((CH3)3CN)2(N(CH3)2)2 and SiH3Cl, in which the film or its face changes"], "conditions": "Mo((CH3)3CN)2(N(CH3)2)2 at 10 Pa for 2 s, then SiH3Cl at 100 Pa for 10 s, each followed by 5 s in vacuum.", "method": {"slab": "The slab was cut from the crystal at rev-vdW-DF2's lattice (a = 3.215, c = 7.867 Å), and is 8.3 Å thick, with its lowest 57% of atoms held and Si outermost. In rev-vdW-DF2 it had the lowest surface energy of 19 endings of 9 low-index faces that aren't polar, each in its smallest cell, at chemical potentials midway between those of the film's equilibria with its two neighbouring solids.", "dft": "Plane-wave PAW DFT in our DFT code. Each adsorbed fragment and each step was calculated alone on a slab about 11 to 14 Å wide. Learned potentials proposed poses and paths, and rev-vdW-DF2 gave the structures and the adsorbates' harmonic vibrations. r²SCAN+rVV10, optB88-vdW and RPBE are single points on those. optB88-vdW is close kin to rev-vdW-DF2, so their agreement shows little. RPBE has no dispersion, and can leave a molecule unbound on those structures, which acts as a false barrier to its landing, so its kinetics means little for bulky precursors.", "network": "The steps were listed by rule: the loss of each ligand, the scissions of small fragments, chosen transfers of H and of ligands, and the ways to volatile products. A step outside that list may be faster. A metal complex or silane that any of our cycles doses is taken only in the pose in which it lands, even where a step makes it on the face. Some have a form that is lower by 0.2 to about 2 eV, so such a step can be far too slow. A larger ligand breaks down only by the one or two routes that a rough search with the learned potential PET-MAD found easiest, and takes H in one order. That choice matters: for one Ru precursor, adding other cycles' carbon fragments cut the growth 7 to 600 times, and the precursor's own deposition thousands of times.", "rates": "Harmonic transition-state theory, on the adsorbates' own modes less a saddle's lowest, with those under 50 cm⁻¹ raised to that, and ideal gases with their full entropy. There's no tunnelling, and equivalent paths count once. Diffusion and a molecule's landing in its adsorbed state are assumed to have no barrier. An atom joins or leaves a solid, with no barrier, as a bare adatom. On a flat face a lone one usually lies well above the solid, so the last ligand may leave more easily at a real step or island. A metal atom can also do so with one of the face's O, as at a kink, and in a further run with one halogen. Either can give etching, which may or may not be real. Where DFT's layers of a compound film's own elements, or of Al or Zn, gather into islands, atoms also pass straight between those and the solids, which can speed etching as well as growth, though a step's values are a lone adatom's. Other atoms first have to leave theirs.", "simulation": "Our own mean-field rate equations, with 15 sites a nm² and nothing fitted to measurements, ran from the clean face for up to 100 cycles. Residues can go on building up for thousands, so even a growth that isn't marked as still changing may later fall, or stop. By-products never return, one with a metal, Si or B but no C or H leaves no faster than its vapour pressure in that functional allows (where it isn't also a reactant, and the calculated solids and 100 Pa of O2 can make it up; RPBE's is often many powers of ten above the others', and can give false etching), and the face keeps its structure. In a cycle, residues stay on top and block the face, and a solid that their chemical potentials favour is only noted. The precursor was also run by itself, on the steps that all its cycles on this face share, and once more with its metal's carbides, nitrides, oxides and phosphides free to grow and one atomic layer of the film within reach. Any carbon of its own can also become graphite, with no barrier, in a third such run, and in no other. In those three its own O, and its N except on a nitride, are crowded as its other fragments are. No other solid has a surface of its own, so the model can miss the growth of an oxide that ends a real window. The cycles ended sooner only where they repeated exactly, or were very slow to integrate. Any others are marked as still changing if their deposit varied by over 5% plus 0.005 atoms a nm² in the last 30, unless they swing. A swing's mean can depend on the time steps. The metal and each calculated compound of the film's two elements can grow, with no barrier to nucleation or to mixing, though a bare metal atom reaches a compound only through its pure solid, and one atomic layer of the earlier film can react in each cycle, or in the whole of a reactant's run by itself. Many windows rest on that depth. Si or B that nothing takes up stays adsorbed, so its dose limits itself by assumption. Bare foreign adatoms that are under 1e-20 a site name no solid, unless the face also holds islands of them, or bare carbon chains.", "crowding": "A fragment's binding weakens as in DFT's layers of it, or of one with the same two or more atoms other than H, and steeply beyond the densest, which a small cell can make too sharp for a large ligand. Any other, and NH3, is raised by the layer's spreading pressure times its van der Waals footprint, and if it's volatile by at most its binding. Any attraction in DFT's layers is left out, unless single atoms gather into islands. A gas with a calculated vapour pressure counts as volatile above 1e-4 Pa, a sharp switch that can itself start or stop the growth. Only this cycle's own layers lend their curves, so another cycle on this face may crowd the same fragment differently. A molecule that may lie on top of the layer takes almost no room, so one that evaporates slowly can pile up past a layer. A metal complex's saddle is raised as its reactants are, and any other by the mean of its two sides. There are no hydrogen bonds between unlike species, so NH3 and H2O are hindered too much. In 5678 of our rev-vdW-DF2 calculations of a fragment or a saddle in a layer of another, made after this rule was chosen, the mean rise was 0.52 eV, and 0.80 eV by this rule, whose mean error was 0.50 eV (77% of the rises' mean size). 40% of those layers were of O, CO, Cl or F, and 75% on pure metals. A full layer can jam, since a step's products need their whole size in it, which can give a false lack of growth. Growth can be very sensitive to those sizes: making one residue 7% smaller cut one cycle's a hundredfold, and giving fragments that differ only in H their own sizes, in place of one, moved some onsets by over 200 K, in several functionals alike. The model also assumes that H crowds only H, that bare metal atoms crowd only each other, that a co-reactant's own O, N, halogen, Si, B, Al or Zn species crowd only each other (but for O beside a halide or oxide precursor), and that all the rest crowd each other. In DFT's layers those groups do crowd each other. The assumption stands in for a real layer's defects and for reactions on top of it, so the groups' amounts can add up to more than a real face holds. One further run has a single group. Where a layer was calculated in two cells, and its lone fragment binds more strongly in the wider one than in the narrower, that gain is left out, as is any smaller repulsion."}, "checks_against_measurements": ["This model missed our pass mark against published processes (70% of each outcome right, and temperatures within 50 K, better than guessing their median and 75% in order). So did an earlier version, whose cases guided its changes. It ran at its own doses, on flat faces, and is fitted to no case, but wasn't built blind to any. Growth counted, self-limited or not, at any temperature that the paper tried, unless one foreign solid stayed favoured. The figures are rev-vdW-DF2's. Its new cases are too few for a pass. Of 6 processes that grew the metal, it grew it in 3, but all of those are just old cases with one more dose. In 6 that grew an oxide or a nitride, it grew no metal, but nothing else either. For 7 precursors, its temperatures of decomposition were a mean 219 K from the published ones (42% of the absolute temperature; +162 K with its sign), or 120 K (23%; +40 K) if their carbon can become graphite, against 85 K for guessing their median. Many of the published ones are only upper bounds, and one is disputed. On the old cases, which are no test of the changes, it grew the metal in 19 of the 24 that did (RPBE in 4, and rev-vdW-DF2 in 2 if every adsorbate crowds every other), and wrongly in 3 of the 11 that didn't. It was off by 78 K (16%; +58 K) in 18 lowest reported temperatures of growth, against 47 K for guessing, and by 267 K (50%; +255 K) in 8 of decomposition, or 126 K (24%; +37 K) with graphite, against 86 K. Temperatures outside 50 to 650 °C count as those ends, and without graphite 9 of the 15 precursors didn't decompose below 650 °C. Most of the processes that grew the metal burn the ligands of Ru, Rh or Ir, and none confirms the model's growth from a chloride, or of a silicide or an aluminide.", "Against the tabulated enthalpies of 26 whole reactions of 12 precursors (halides, carbonyls and RuO₄), for each molecule of precursor, the mean absolute error was 1.57 eV (47% of the mean size) in rev-vdW-DF2, 1.59 (47%) in r²SCAN+rVV10, 1.94 (57%) in optB88-vdW and 1.76 (52%) in RPBE. Every one was too far uphill in every method, so the methods' spread doesn't show this error. VASP repeated three of them in all but RPBE, and was a further 0.05 to 0.36 eV uphill (2% to 13% of the error). In rev-vdW-DF2, 93 differences between them of over 0.3 eV (5.1 on average) were 15% off, and 95% had the right sign. So rev-vdW-DF2 missed our pass mark (0.5 eV and 15%). For 3 that burn two precursors' ligands, the mean absolute error was 5.53 eV (8.9% of the mean size) in rev-vdW-DF2, 4.46 (7.1%) in r²SCAN+rVV10, 5.67 (9.1%) in optB88-vdW and 4.88 (7.8%) in RPBE. So rev-vdW-DF2 missed our pass mark (the same).", "Against 15 barriers of small molecules on Ru, Rh, Ir and NiAl, derived from measurements (three are those of functionals that match molecular beams, one of them RPBE), the mean absolute error was 0.41 eV (46% of the mean size) in rev-vdW-DF2, 0.50 (55%) in r²SCAN+rVV10, 0.35 (39%) in optB88-vdW and 0.16 (18%) in RPBE. On average rev-vdW-DF2 put the 7 from the gas 0.56 eV (77%) too low, the 5 splittings on the surface 0.29 eV (31%) too low and the 3 recombinations 0.28 eV (22%) too high. In rev-vdW-DF2, 29 differences between them of over 0.2 eV (0.87 on average) were 58% off, and 86% had the right sign. So rev-vdW-DF2 missed our pass mark (0.2 eV and 25%, with differences under 50% off and 85% right in sign). RPBE met it. Trends between faces are barely tested. No measured case had a halogen, a precursor or a large ligand, or was on Mo or a silicide.", "Against 9 binding energies of H, O and small molecules on Ru, Rh and Ir, derived from measurements, the mean absolute error was 0.33 eV (29% of the mean size) in rev-vdW-DF2, 0.49 (43%) in r²SCAN+rVV10, 0.33 (29%) in optB88-vdW and 0.29 (25%) in RPBE. In rev-vdW-DF2, all of them were too strong. RPBE's error is mostly that of NH₃ and two alkanes, which it binds too weakly or not at all. In rev-vdW-DF2, 7 differences between them of over 0.2 eV (0.61 on average) were 25% off, and 100% had the right sign. So rev-vdW-DF2 missed our pass mark (0.2 eV and 25%, with differences under 50% off and 85% right in sign). Trends between faces are barely tested. No measured case had a halogen, a precursor or a large ligand, or was on Mo or a compound."], "this_network": {"fragments": 103, "steps": {"with a saddle": 143, "with no saddle on their lowest proposed path": 7, "with an estimated top": 3, "dropped, since a fragment of theirs falls apart by itself": 1}, "layers": 19}, "how_steps_are_given": "Each functional's list is the reaction energy and the barrier (electronic, in eV), and log10 of the rate constant per second at 200, 300 and 400 °C. All are for the bare face, and count from reactants that lie apart, so crowding changes them. A rate is the constant times each reactant's coverage, and a landing's is for one site at its dose's pressure. The bonds and the prefactor are rev-vdW-DF2's, and the prefactor goes with the electronic barrier at 300 °C. The lists of fastest steps rank only scissions, chosen transfers and desorption, and not additions or most other reverse steps, which may be faster.", "cycle": {"simulation": "rev-vdW-DF2's at 400 °C", "outcome": "no growth of MoSi2, with solid Si3N4 favoured", "route": "A closed route for one unit of film, which doesn't run at any useful rate. It's pieced together from the commonest steps in any of that simulation's cycles, with a preference for taking up a co-reactant and for ordinary by-products.", "net": {"reaction": "Mo((CH3)3CN)2(N(CH3)2)2(g) + 4 SiH3Cl(g) → MoSi2(s) + (CH3)3CNH2(g) + CH3C(CH2)CH3(g) + 2 CH3NCH2(g) + 2 SiCl2(g) + 13/2 H2(g) + 1/2 N2(g)", "electronic energy, and free energy at 200, 300 and 400 °C with each gas at 1 bar, in eV": {"rev-vdW-DF2": [3.24, -2.42, -3.46, -4.52], "r²SCAN+rVV10": [4.1, -1.57, -2.61, -3.66], "optB88-vdW": [3.88, -1.78, -2.83, -3.88], "RPBE": [2.62, -3.04, -4.08, -5.14]}, "agreement": "The functionals agree on the sign at 300 °C, where they differ by up to 1.47 eV, or 45% of its mean size.", "by_other_methods": {"about": "Enthalpy at 298 K, partly from measurement. The gases and the solid's free atoms are in each method, in Gaussians, with rev-vdW-DF2's vibrations. The atoms condense by their elements' measured enthalpies of sublimation (CRC Handbook, 2000), and a compound forms from its elements in rev-vdW-DF2. It has no spin–orbit coupling, whose lowering of a heavy atom would put deposition further downhill. No rate or simulation uses it. Against the tabulated enthalpies of 12 reductions of gaseous halides and oxides by H₂, the mean absolute error was 0.46 eV (20% of the mean size) in ωB97M-V, 0.55 (23%) in ωB97M(2) and 0.35 (15%) in CCSD(T). So ωB97M-V missed our pass mark (0.5 eV and 15%). On the 26 reactions by which the slabs' methods were checked, the mean absolute error was 0.72 eV (21% of the mean size) in ωB97M-V, 0.85 (25%) in ωB97M(2) and 0.32 (9.4%) in CCSD(T). On the 3 that burn ligands, the mean absolute error was 1.68 eV (2.7% of the mean size) in ωB97M-V, 1.68 (2.7%) in ωB97M(2) and 0.32 (2.1%) in CCSD(T) (on the 1 that gave a value). No scored case had Rh or Ir.", "enthalpy_at_25_°C_eV": {"ωB97M-V": 1.48, "ωB97M(2)": 2.55}}}, "doses": [{"dose": "Mo((CH3)3CN)2(N(CH3)2)2", "sum": "Mo((CH3)3CN)2(N(CH3)2)2(g) + 2 Si* → MoSi2(s) + (CH3)3CNH2(g) + CH3C(CH2)CH3(g) + 2 CH3NCH2(g) + 1/2 H2(g) + N*", "steps": [{"step": "Mo((CH3)3CN)2(N(CH3)2)2(g) → Mo((CH3)3CN)2(N(CH3)2)2*", "rev-vdW-DF2": [-3.08, 0.0, 3.7, 3.6, 3.6], "r²SCAN+rVV10": [-3.47, 0.0, 3.7, 3.6, 3.6], "optB88-vdW": [-3.25, 0.0, 3.7, 3.6, 3.6], "RPBE": [-0.06, 0.0, -7.0, -6.8, -6.7]}, {"step": "Mo((CH3)3CN)2(N(CH3)2)2* → Mo((CH3)3CN)2(N(CH3)2)* + N(CH3)2*", "rev-vdW-DF2": [-1.5, 0.3, 9.8, 10.4, 10.8], "r²SCAN+rVV10": [-1.59, 0.36, 9.3, 9.9, 10.4], "optB88-vdW": [-1.4, 0.3, 9.8, 10.4, 10.8], "RPBE": [-1.81, 0.23, 10.6, 11.0, 11.3], "bonds_at_the_saddle": "Mo–N 3.82 Å", "log10_prefactor": 13.0}, {"step": "Mo((CH3)3CN)2(N(CH3)2)* → Mo((CH3)3CN)2* + N(CH3)2*", "rev-vdW-DF2": [-0.67, 0.38, 9.8, 10.5, 10.9], "r²SCAN+rVV10": [-0.84, 0.49, 8.6, 9.5, 10.1], "optB88-vdW": [-0.62, 0.37, 9.9, 10.6, 11.0], "RPBE": [-0.71, 0.24, 11.3, 11.7, 12.0], "bonds_at_the_saddle": "Mo–N 2.98 Å", "log10_prefactor": 13.8}, {"step": "Mo((CH3)3CN)2* → Mo((CH3)3CN)* + (CH3)3CN*", "rev-vdW-DF2": [-0.15, 1.24, -0.8, 1.5, 3.1], "r²SCAN+rVV10": [-0.09, 1.34, -1.8, 0.6, 2.4], "optB88-vdW": [-0.14, 1.24, -0.7, 1.5, 3.1], "RPBE": [-0.35, 1.39, -2.4, 0.2, 2.0], "bonds_at_the_saddle": "Mo–N 2.51 Å", "log10_prefactor": 12.4}, {"step": "Mo((CH3)3CN)* → Mo(CH3C(CH2)(CH3)N)* + H*", "rev-vdW-DF2": [-0.11, 1.04, 2.8, 4.5, 5.7], "r²SCAN+rVV10": [-0.06, 1.13, 1.9, 3.7, 5.0], "optB88-vdW": [-0.12, 1.11, 2.1, 3.9, 5.2], "RPBE": [-0.08, 1.16, 1.5, 3.5, 4.8], "bonds_at_the_saddle": "C–H 1.78 Å", "log10_prefactor": 13.7}, {"step": "Mo(CH3C(CH2)(CH3)N)* → Mo* + CH3C(CH2)(CH3)N*", "note": "Its lowest proposed path only rose, with no saddle, so the barrier is a lower bound for that path.", "rev-vdW-DF2": [-0.03, 0.88, 2.9, 4.5, 5.7], "r²SCAN+rVV10": [-0.14, 0.69, 5.0, 6.2, 7.1], "optB88-vdW": [-0.04, 0.87, 3.0, 4.6, 5.8], "RPBE": [0.33, 1.3, -1.6, 0.8, 2.5], "log10_prefactor": 12.3}, {"step": "CH3C(CH2)(CH3)N* → CH3C(CH2)CH3* + N*", "rev-vdW-DF2": [0.18, 0.8, 5.9, 7.4, 8.4], "r²SCAN+rVV10": [0.17, 0.87, 5.2, 6.8, 7.9], "optB88-vdW": [0.14, 0.74, 6.6, 7.9, 8.8], "RPBE": [0.06, 0.57, 8.4, 9.4, 10.1], "bonds_at_the_saddle": "C–N 2.62 Å", "log10_prefactor": 14.4}, {"step": "CH3C(CH2)CH3* → CH3C(CH2)CH3(g)", "rev-vdW-DF2": [1.19, 1.19, 6.0, 8.1, 9.5], "r²SCAN+rVV10": [1.34, 1.34, 4.4, 6.7, 8.4], "optB88-vdW": [1.19, 1.19, 5.9, 8.0, 9.4], "RPBE": [0.23, 0.23, 13.0, 13.1, 13.1], "log10_prefactor": 18.5}, {"step": "N(CH3)2* → CH3NCH2* + H*", "times": "2", "rev-vdW-DF2": [0.32, 1.15, 1.5, 3.4, 4.7], "r²SCAN+rVV10": [0.26, 1.2, 0.9, 2.9, 4.3], "optB88-vdW": [0.31, 1.17, 1.2, 3.1, 4.5], "RPBE": [0.48, 1.32, -0.3, 1.9, 3.4], "bonds_at_the_saddle": "C–H 1.75 Å", "log10_prefactor": 13.5}, {"step": "(CH3)3CN* + H* → (CH3)3CNH*", "rev-vdW-DF2": [0.22, 1.66, -3.6, -0.7, 1.4], "r²SCAN+rVV10": [0.21, 1.71, -4.2, -1.1, 1.1], "optB88-vdW": [0.23, 1.73, -4.3, -1.2, 1.0], "RPBE": [-0.26, 1.62, -3.2, -0.3, 1.8], "bonds_at_the_saddle": "N–H 1.59 Å", "log10_prefactor": 14.0}, {"step": "(CH3)3CNH* + H* → (CH3)3CNH2*", "rev-vdW-DF2": [0.36, 1.37, -1.2, 1.2, 3.0], "r²SCAN+rVV10": [0.4, 1.5, -2.6, 0.1, 2.0], "optB88-vdW": [0.45, 1.45, -2.1, 0.5, 2.3], "RPBE": [0.4, 1.48, -2.4, 0.3, 2.1], "bonds_at_the_saddle": "N–H 1.54 Å", "log10_prefactor": 13.3}, {"step": "(CH3)3CNH2* → (CH3)3CNH2(g)", "rev-vdW-DF2": [1.37, 1.37, 3.7, 6.0, 7.6], "r²SCAN+rVV10": [1.51, 1.51, 2.2, 4.7, 6.5], "optB88-vdW": [1.41, 1.41, 3.3, 5.6, 7.3], "RPBE": [0.55, 0.55, 12.4, 13.1, 13.1], "log10_prefactor": 18.0}, {"step": "CH3NCH2* → CH3NCH2(g)", "times": "2", "rev-vdW-DF2": [1.63, 1.63, 1.2, 4.1, 6.1], "r²SCAN+rVV10": [1.82, 1.82, -0.8, 2.5, 4.7], "optB88-vdW": [1.66, 1.66, 1.0, 3.9, 5.9], "RPBE": [0.84, 0.84, 9.7, 11.1, 12.0], "log10_prefactor": 18.5}, {"step": "2 H* → H2*", "times": "1/2", "rev-vdW-DF2": [0.98, 1.68, -3.9, -0.9, 1.2], "r²SCAN+rVV10": [1.19, 1.86, -5.8, -2.5, -0.1], "optB88-vdW": [1.0, 1.76, -4.7, -1.6, 0.6], "RPBE": [0.97, 1.75, -4.6, -1.5, 0.7], "bonds_at_the_saddle": "H–H 0.95 Å", "log10_prefactor": 13.8}, {"step": "H2* → H2(g)", "times": "1/2", "rev-vdW-DF2": [0.06, 0.06, 11.5, 11.4, 11.4], "r²SCAN+rVV10": [0.06, 0.06, 11.5, 11.5, 11.4], "optB88-vdW": [0.08, 0.08, 11.3, 11.3, 11.2], "RPBE": [-0.02, 0.0, 12.3, 12.1, 12.0], "log10_prefactor": 12.0}, {"step": "Mo* → Mo(s)", "reaction_energy_eV": {"rev-vdW-DF2": -0.7, "r²SCAN+rVV10": -0.64, "optB88-vdW": -0.71, "RPBE": -0.48}}, {"step": "1/2 Mo(s) + Si* → 1/2 MoSi2(s)", "times": "2", "reaction_energy_eV": {"rev-vdW-DF2": -0.72, "r²SCAN+rVV10": -0.85, "optB88-vdW": -0.66, "RPBE": -0.72}}]}, {"dose": "SiH3Cl", "sum": "4 SiH3Cl(g) + N* → 2 SiCl2(g) + 6 H2(g) + 1/2 N2(g) + 2 Si*", "steps": [{"step": "SiH3Cl(g) → SiH3Cl*", "times": "4", "rev-vdW-DF2": [-0.34, 0.0, 5.0, 5.0, 4.9], "r²SCAN+rVV10": [-0.35, 0.0, 5.0, 5.0, 4.9], "optB88-vdW": [-0.4, 0.0, 5.0, 5.0, 4.9], "RPBE": [0.14, 0.14, 1.0, 1.5, 1.9]}, {"step": "SiH3Cl* → SiH2Cl* + H*", "times": "4", "rev-vdW-DF2": [-1.08, 0.33, 8.6, 9.1, 9.4], "r²SCAN+rVV10": [-1.24, 0.36, 8.3, 8.8, 9.2], "optB88-vdW": [-1.08, 0.41, 7.7, 8.3, 8.8], "RPBE": [-1.09, 0.34, 8.5, 8.9, 9.3], "bonds_at_the_saddle": "Si–H 1.61 Å", "log10_prefactor": 12.0}, {"step": "SiH2Cl* → SiHCl* + H*", "times": "4", "note": "Its lowest proposed path had no saddle. Any further barrier is the height of a pose on that path over the lowest one.", "rev-vdW-DF2": [-0.34, 0.4, 7.8, 8.5, 9.0], "r²SCAN+rVV10": [-0.44, 0.35, 8.2, 8.9, 9.3], "optB88-vdW": [-0.26, 0.5, 6.6, 7.5, 8.2], "RPBE": [-0.21, 0.6, 5.6, 6.7, 7.5], "log10_prefactor": 12.0}, {"step": "SiHCl* → SiH* + Cl*", "times": "2", "rev-vdW-DF2": [-0.33, 0.25, 9.8, 10.3, 10.6], "r²SCAN+rVV10": [-0.39, 0.34, 8.9, 9.5, 9.9], "optB88-vdW": [-0.25, 0.28, 9.5, 10.0, 10.4], "RPBE": [-0.37, 0.28, 9.5, 10.0, 10.4], "bonds_at_the_saddle": "Si–Cl 2.28 Å", "log10_prefactor": 12.5}, {"step": "SiHCl* → SiCl* + H*", "times": "2", "rev-vdW-DF2": [-0.14, 0.6, 6.9, 7.9, 8.7], "r²SCAN+rVV10": [-0.18, 0.69, 5.9, 7.1, 8.0], "optB88-vdW": [-0.06, 0.65, 6.3, 7.5, 8.3], "RPBE": [-0.19, 0.63, 6.5, 7.6, 8.4], "bonds_at_the_saddle": "Si–H 1.98 Å", "log10_prefactor": 13.2}, {"step": "SiCl* + Cl* → SiCl2*", "times": "2", "rev-vdW-DF2": [0.26, 0.56, 6.3, 7.3, 8.1], "r²SCAN+rVV10": [0.31, 0.68, 5.0, 6.3, 7.1], "optB88-vdW": [0.18, 0.5, 6.9, 7.8, 8.5], "RPBE": [0.37, 0.69, 4.9, 6.2, 7.1], "bonds_at_the_saddle": "Cl–Si 2.32 Å", "log10_prefactor": 12.2}, {"step": "SiCl2* → SiCl2(g)", "times": "2", "rev-vdW-DF2": [2.14, 2.14, -4.7, -1.0, 1.7], "r²SCAN+rVV10": [2.51, 2.51, -8.7, -4.2, -1.1], "optB88-vdW": [2.11, 2.11, -4.4, -0.7, 1.8], "RPBE": [1.42, 1.42, 3.0, 5.4, 7.0], "log10_prefactor": 17.9}, {"step": "SiH* → Si* + H*", "times": "2", "rev-vdW-DF2": [-0.4, 0.44, 8.8, 9.6, 10.1], "r²SCAN+rVV10": [-0.34, 0.53, 7.9, 8.8, 9.5], "optB88-vdW": [-0.42, 0.46, 8.6, 9.4, 10.0], "RPBE": [-0.44, 0.44, 8.8, 9.6, 10.1], "bonds_at_the_saddle": "Si–H 1.57 Å", "log10_prefactor": 13.4}, {"step": "2 H* → H2*", "times": "6", "values": "as above"}, {"step": "H2* → H2(g)", "times": "6", "values": "as above"}, {"step": "2 N* → N2*", "times": "1/2", "rev-vdW-DF2": [1.78, 2.81, -16.4, -11.2, -7.6], "r²SCAN+rVV10": [1.93, 3.0, -18.4, -12.9, -9.0], "optB88-vdW": [1.82, 2.87, -17.1, -11.8, -8.0], "RPBE": [1.1, 2.73, -15.5, -10.5, -6.9], "bonds_at_the_saddle": "N–N 1.85 Å", "log10_prefactor": 13.5}, {"step": "N2* → N2(g)", "times": "1/2", "rev-vdW-DF2": [0.12, 0.12, 12.1, 12.2, 12.2], "r²SCAN+rVV10": [0.12, 0.12, 12.1, 12.2, 12.2], "optB88-vdW": [0.16, 0.16, 11.7, 11.9, 11.9], "RPBE": [-0.06, 0.0, 13.0, 13.1, 13.1], "log10_prefactor": 13.3}]}]}, "competing_reactions": {"fastest_steps_of_each_reactant_and_ligand": {"Mo((CH3)3CN)2(N(CH3)2)2*": [{"step": "Mo((CH3)3CN)2(N(CH3)2)2* → Mo((CH3)3CN)2(N(CH3)2)* + N(CH3)2*", "values": "as above"}, {"step": "Mo((CH3)3CN)2(N(CH3)2)2* + H* → Mo((CH3)3CN)2(N(CH3)2)* + HN(CH3)2*", "rev-vdW-DF2": [-1.14, 1.59, -2.4, 0.4, 2.4], "r²SCAN+rVV10": [-1.21, 1.73, -4.0, -0.9, 1.3], "optB88-vdW": [-0.95, 1.68, -3.4, -0.4, 1.8], "RPBE": [-1.35, 1.57, -2.3, 0.5, 2.5], "bonds_at_the_saddle": "Mo–N 3.65 Å, N–H 1.45 Å", "log10_prefactor": 14.4}, {"step": "Mo((CH3)3CN)2(N(CH3)2)2* → Mo((CH3)3CN)2(CH3NCH2)(N(CH3)2)* + H*", "rev-vdW-DF2": [0.04, 1.36, -2.2, 0.2, 1.8], "r²SCAN+rVV10": [-0.03, 1.47, -3.3, -0.8, 1.0], "optB88-vdW": [0.07, 1.39, -2.4, 0.0, 1.7], "RPBE": [-0.18, 2.11, -10.1, -6.4, -3.7], "bonds_at_the_saddle": "C–H 1.62 Å", "log10_prefactor": 12.2}, {"step": "Mo((CH3)3CN)2(N(CH3)2)2* → Mo((CH3)3CN)2(N(CH3)2)2(g)", "rev-vdW-DF2": [3.08, 3.08, -8.6, -3.1, 0.7], "r²SCAN+rVV10": [3.47, 3.47, -12.7, -6.5, -2.1], "optB88-vdW": [3.25, 3.25, -10.4, -4.6, -0.5], "RPBE": [0.06, 0.06, 13.0, 13.1, 13.1], "log10_prefactor": 24.0}], "SiH3Cl*": [{"step": "SiH3Cl* → SiH3Cl(g)", "rev-vdW-DF2": [0.34, 0.34, 11.9, 12.3, 12.6], "r²SCAN+rVV10": [0.35, 0.35, 11.8, 12.2, 12.5], "optB88-vdW": [0.4, 0.4, 11.3, 11.8, 12.1], "RPBE": [-0.14, 0.0, 13.0, 13.1, 13.1], "log10_prefactor": 15.3}, {"step": "SiH3Cl* → SiH2Cl* + H*", "values": "as above"}, {"step": "SiH3Cl* → SiH3* + Cl*", "rev-vdW-DF2": [-1.19, 0.34, 7.9, 8.5, 8.9], "r²SCAN+rVV10": [-1.32, 0.41, 7.2, 7.9, 8.4], "optB88-vdW": [-1.19, 0.41, 7.2, 7.9, 8.4], "RPBE": [-1.22, 0.52, 6.0, 6.9, 7.6], "bonds_at_the_saddle": "Si–Cl 2.28 Å", "log10_prefactor": 11.5}], "(CH3)3CN*": [{"step": "(CH3)3CN* → CH3C(CH2)(CH3)N* + H*", "rev-vdW-DF2": [-0.4, 1.81, -5.0, -1.9, 0.3], "r²SCAN+rVV10": [-0.52, 1.79, -4.8, -1.7, 0.5], "optB88-vdW": [-0.41, 1.91, -6.0, -2.7, -0.4], "RPBE": [-0.38, 1.85, -5.4, -2.2, 0.0], "bonds_at_the_saddle": "C–H 1.47 Å", "log10_prefactor": 14.1}], "N(CH3)2*": [{"step": "N(CH3)2* → CH3NCH2* + H*", "values": "as above"}]}, "the_precursor_alone": {"about": "One dose and purge of the precursor on the clean face at 400 °C, in rev-vdW-DF2's simulation.", "gases_given_off_less_taken_up_per_nm2": {"CH3NCH2(g)": 9.3, "CH3C(CH2)CH3(g)": 7.7, "H2(g)": 6.6, "Mo((CH3)3CN)2(N(CH3)2)2(g)": -4.7, "(CH3)3CNH2(g)": 1.7, "HN(CH3)2(g)": 0.16, "NH3(g)": 0.027}, "left_on_each_nm2": {"N*": 7.7, "H*": 0.12}, "one_of_its_routes": "3/7 MoSi2(s) + Mo((CH3)3CN)2(N(CH3)2)2(g) → 2/7 Mo5Si3(s) + (CH3)3CNH2(g) + CH3C(CH2)CH3(g) + 2 CH3NCH2(g) + 1/2 H2(g) + N*", "steps": [{"step": "Mo((CH3)3CN)2(N(CH3)2)2(g) → Mo((CH3)3CN)2(N(CH3)2)2*", "values": "as above"}, {"step": "Mo((CH3)3CN)2(N(CH3)2)2* → Mo((CH3)3CN)2(N(CH3)2)* + N(CH3)2*", "values": "as above"}, {"step": "Mo((CH3)3CN)2(N(CH3)2)* → Mo((CH3)3CN)2* + N(CH3)2*", "values": "as above"}, {"step": "Mo((CH3)3CN)2* → Mo((CH3)3CN)* + (CH3)3CN*", "values": "as above"}, {"step": "Mo((CH3)3CN)* → Mo(CH3C(CH2)(CH3)N)* + H*", "values": "as above"}, {"step": "Mo(CH3C(CH2)(CH3)N)* → Mo* + CH3C(CH2)(CH3)N*", "values": "as above"}, {"step": "CH3C(CH2)(CH3)N* → CH3C(CH2)CH3* + N*", "values": "as above"}, {"step": "CH3C(CH2)CH3* → CH3C(CH2)CH3(g)", "values": "as above"}, {"step": "N(CH3)2* → CH3NCH2* + H*", "times": "2", "values": "as above"}, {"step": "(CH3)3CN* + H* → (CH3)3CNH*", "values": "as above"}, {"step": "(CH3)3CNH* + H* → (CH3)3CNH2*", "values": "as above"}, {"step": "(CH3)3CNH2* → (CH3)3CNH2(g)", "values": "as above"}, {"step": "CH3NCH2* → CH3NCH2(g)", "times": "2", "values": "as above"}, {"step": "2 H* → H2*", "times": "1/2", "values": "as above"}, {"step": "H2* → H2(g)", "times": "1/2", "values": "as above"}, {"step": "Mo* → Mo(s)", "values": "as above"}, {"step": "5/7 MoSi2(s) → 1/7 Mo5Si3(s) + Si*", "times": "2", "reaction_energy_eV": {"rev-vdW-DF2": 0.59, "r²SCAN+rVV10": 0.69, "optB88-vdW": 0.53, "RPBE": 0.58}}, {"step": "1/2 Mo(s) + Si* → 1/2 MoSi2(s)", "times": "2", "values": "as above"}]}, "by_thermodynamics": {"about": "Each reactant's most favourable overall reaction by itself or with the film, whatever its rate, among the calculated solids and this network's gases, by rev-vdW-DF2's free energy at 300 °C.", "Mo((CH3)3CN)2(N(CH3)2)2": {"reaction": "13/6 MoSi2(s) + Mo((CH3)3CN)2(N(CH3)2)2(g) → Si3N4(s) + 19/6 MoC(s) + 4/3 SiC(s) + 15/2 CH4(g)", "electronic energy, and free energy at 200, 300 and 400 °C with each gas at 1 bar, in eV": {"rev-vdW-DF2": [-10.04, -14.23, -14.95, -15.66], "r²SCAN+rVV10": [-10.97, -15.16, -15.88, -16.59], "optB88-vdW": [-10.77, -14.96, -15.68, -16.39], "RPBE": [-8.23, -12.43, -13.14, -13.85]}, "agreement": "The functionals agree on the sign at 300 °C, where they differ by up to 2.74 eV, or 18% of its mean size."}, "SiH3Cl": {"reaction": "SiH3Cl(g) → 3/4 Si(s) + 1/4 SiCl4(g) + 3/2 H2(g)", "electronic energy, and free energy at 200, 300 and 400 °C with each gas at 1 bar, in eV": {"rev-vdW-DF2": [-0.21, -0.53, -0.59, -0.65], "r²SCAN+rVV10": [-0.18, -0.5, -0.56, -0.62], "optB88-vdW": [-0.17, -0.5, -0.56, -0.62], "RPBE": [-0.01, -0.33, -0.39, -0.45]}, "agreement": "The functionals agree on the sign at 300 °C, where they differ by up to 0.20 eV, or 38% of its mean size."}}, "decomposition_in_the_gas": {"method": "Single points in Gaussian bases in our DFT code, on PBE0-D3(BJ) structures, for the single steps that a search with the learned potential OrbMol-v2 found likeliest. Saddles have transition-state theory's rates, and bonds that break without one a ceiling, from rejoining at every collision. The rates are for 10 Pa of the vapour in 100 Pa of N2, and are forward ones alone, so less is lost where the products rejoin. Surfaces, chains and routes of several steps aren't counted, and can be far faster. Against 5 measured rates of silanes' and aluminium alkyls' eliminations at high pressure, the rates were off by a mean factor of 18.1 in ωB97M-V, 19.8 in PBE0-D3(BJ) and 86.0 in r²SCAN-D4. As free-energy barriers, in ωB97M-V, 8 differences between them of over 0.2 eV (0.68 on average) were 29% off, and 100% had the right sign. So ωB97M-V missed our pass mark (tenfold, with differences under 50% off and 85% right in sign). No transition metal's rate was checked, nor the slowing at low pressure. These rates aren't in the simulation.", "Mo((CH3)3CN)2(N(CH3)2)2": {"fastest_at_400_°C": "Mo((CH3)3CN)2(N(CH3)2)2 → Mo(CH3C(CH3)N)((CH3)3CN)(N(CH3)2)2 + CH3", "log10 of a ceiling on the calculated channels' forward rate per second at 200, 300 and 400 °C": {"ωB97M-V": [-6.4, -2.9, 0.1], "PBE0-D3(BJ)": [-5.2, -2.0, 0.5], "r²SCAN-D4": [-5.2, -1.6, 1.5], "ωB97M(2)": [-6.3, -3.0, -0.6]}}, "SiH3Cl": {"fastest_at_400_°C": "SiH3Cl → SiHCl + H2", "log10 of the calculated channels' forward rate per second at 200, 300 and 400 °C": {"ωB97M-V": [-16.1, -11.2, -7.7], "PBE0-D3(BJ)": [-14.9, -10.2, -6.9], "r²SCAN-D4": [-14.4, -9.8, -6.6], "ωB97M(2)": [-17.2, -12.1, -8.5], "CCSD(T)": [-16.5, -11.5, -8.0]}}}}, "simulated_growth": {"about": "Simulated every 25 °C. Growth is the metal's atoms a nm² in the last cycle, and counts from 0.15. It's unlimited, as in chemical vapour deposition, if it's over 30 or if a dose of the precursor by itself still deposits over a quarter as much after 200 to 1,900 s of it, on the shared steps, which lack any traps or routes that this cycle's add. That deposit may then still be changing, by tenfold or more. What one reactant deposits otherwise is named at about that share, and etching is a net loss of the metal. Such rates assume an endless supply of gas. Self-limited growth needn't be saturated, since the cycle may clear the residues that stop a reactant by itself. A window is where growth is self-limited, the metal's share of the deposit is within 9 at.% of the film's, the precursor doesn't go on depositing with its residues, and no foreign solid is named. One is named only if it's favoured at the end of every dose (in unlimited growth, of the precursor's), among the elements and the incomplete set of compounds, nearly all binary, that were calculated. The face also has to hold over one atom a nm² of each of its foreign elements, even if only in whole ligands, so a solid may be favoured within a window too. Of several, the one that gains most for each of its atoms is named, though another may be more stable. Where the cycles swing, and no solid passes that test in all of them, one that passes it in over half of them is named. Wherever growth passed those tests as self-limited, up to five cycles were also run with the precursor's dose 100 times as long, and likewise with that of any co-reactant with Al or Zn. The precursor's part of a deposit is its metal, and that co-reactant's is all the rest. Unless that part was then under 4.5 atoms a nm², or under 7.5 times the usual growth, whole runs followed with the dose 10 and 100 times as long, and one that swings gives its mean. A rise from one length to the next is steep if each usual dose's length adds over 0.15 atoms a nm², and over a quarter of the usual growth. Growth doesn't count as self-limited where that part passes 45 atoms a nm² (80 for the precursor on a metal, with a co-reactant of Si or B, or with one of Al or Zn where the precursor alone deposits under 0.15) with or after a steep rise, even if it then levels off. Where the hundredfold dose gave under 45, but over 13.5 and over 22.5 times the usual growth, a dose 1,000 times as long was run too, which counts only if its own rise is steep. All those runs start from the clean face, which a longer dose can poison sooner, so a rise can be missed. The amounts are given up to 400 °C, and not for the further runs. All four functionals put every checked deposition from a halide, a carbonyl or RuO4 too far uphill, by about half of its enthalpy's mean size, so a lack of growth, or etching, may be false even where they agree.", "doubt": "Any metal from the precursor by itself grows at this compound face's rates, though it would soon cover the face, so such growth may be false. The precursor's carbon has no sink in the model's main runs, so any that stays shuts the face, and limits the growth by assumption. A lack of deposition by the precursor alone, or a window's upper end, is therefore no sign that it's stable. In the other limit, if its carbon can also become graphite with no barrier, which may be too easy, the precursor alone first goes on depositing at 500 °C in rev-vdW-DF2. Only bare C atoms and chains become graphite, so any other fragments can jam the face, and delay that by over 100 K. Near or below the simulated amounts of N* and Si*, DFT's layers rebuild the face or react, so their saturation is unsure, and a real face may go on reacting.", "rev-vdW-DF2": {"outcomes": {"50 to 475 °C": "no growth of MoSi2, with solid Si3N4 favoured", "500 to 650 °C": "unlimited growth, with solid Si3N4 favoured; the precursor by itself deposits more if its residues can form MoN"}, "°C": [100, 150, 200, 250, 300, 350, 400], "Mo in a cycle": [0, 0, 0.013, 0.0065, 0, 0, 0.0058], "Si in a cycle": [0, 0, 0.026, 0.013, 0, 0, 0.011], "Mo from the precursor alone, with no sink for its carbon": [0, 0, 0.011, 0.011, 0.011, 0, 0], "Mo from the precursor alone, if its residues can form solids, and its carbon graphite, with no barrier": [0, 0, 0.028, 0.023, 0.015, 0.0059, 0], "still_changing_in_the_last_cycle": "200 to 275 °C", "earlier_cycles_that_did_grow_where_the_last_doesn't,_if_ten_or_more": {"225 °C": 11, "250 °C": 18, "275 °C": 13, "300 °C": 11}, "C left in broken ligands by its first dose": [0, 0, 0, 0.0056, 0], "at_400_°C_where_the_cycles_give_no_growth": {"left_on_each_nm2": {"Si*": 17, "N*": 10}, "most_limiting_step": "2 N* → N2*, in the dose and purge of SiH3Cl. Its barrier on the bare face is 2.81 eV. Made ten times faster both ways, it raises the growth a few cycles later from 0.0058 to 0.032, the most of 22 tried that pile up no residue. Over the last 20 of 200 more cycles the mean growth is 0.037 with that haste, and 0.0058 without."}}, "r²SCAN+rVV10": {"outcomes": {"50 to 225 °C": "no growth of MoSi2, with solid Si3N4 favoured", "250 to 300 °C": "no growth of MoSi2, with solid Si3N4 favoured; the precursor by itself deposits more if its residues can form MoN", "325 to 525 °C": "no growth of MoSi2, with solid Si3N4 favoured", "550 to 650 °C": "unlimited growth, with solid Si3N4 favoured; the precursor by itself deposits more if its residues can form MoN"}, "°C": [100, 150, 200, 250, 300, 350, 400], "Mo in a cycle": [0, 0, 0.0069, 0.015, 0.076, 0, 0], "Si in a cycle": [0, 0, 0.014, 0.014, 0, 0], "Mo from the precursor alone, with no sink for its carbon": [0, 0, 0.021, 0.025, 0.0056, 0, 0], "the same if its residues can form solids": [0, 0, 0.025, 0.18, 0.85, 0, 0], "Mo from the precursor alone, if its residues can form solids, and its carbon graphite, with no barrier": [0, 0, 0.025, 0.18, 0.85, 0, 0], "still_changing_in_the_last_cycle": "225 to 250 and 300 to 325 °C", "earlier_cycles_that_did_grow_where_the_last_doesn't,_if_ten_or_more": {"275 °C": 15, "300 °C": 12, "325 °C": 32, "350 °C": 27, "375 °C": 16, "400 °C": 10}, "C left in broken ligands by its first dose": [0.03, 0.4, 0.033, 0, 0, 0, 0], "at_400_°C_where_the_cycles_give_no_growth": {"left_on_each_nm2": {"Si*": 17, "N*": 11, "H*": 0.087}, "most_limiting_step": "None was found within a few cycles, but making 2 N* → N2* ten times faster both ways helps later. Over the last 20 of 200 more cycles the mean growth is 0.0035 with that haste, and 0.00059 without. No other step was followed so long."}}, "optB88-vdW": {"outcomes": {"50 to 500 °C": "no growth of MoSi2, with solid Si3N4 favoured", "525 to 650 °C": "unlimited growth, with solid Si3N4 favoured; the precursor by itself deposits more if its residues can form MoN"}, "°C": [100, 150, 200, 250, 300, 350, 400], "Mo in a cycle": [0, 0, 0.015, 0.012, 0, 0, 0], "Si in a cycle": [0, 0, 0.03, 0.024, 0.0069, 0, 0], "Mo from the precursor alone, with no sink for its carbon": [0, 0, 0.023, 0.0055, 0.011, 0.021, 0], "Mo from the precursor alone, if its residues can form solids, and its carbon graphite, with no barrier": [0, 0, 0.027, 0.012, 0.025, 0.006, 0], "still_changing_in_the_last_cycle": "225 to 300 °C", "earlier_cycles_that_did_grow_where_the_last_doesn't,_if_ten_or_more": {"250 °C": 17, "275 °C": 16, "300 °C": 12, "325 °C": 11}, "C left in broken ligands by its first dose": [0, 0, 0, 0, 0.011], "at_400_°C_where_the_cycles_give_no_growth": {"left_on_each_nm2": {"Si*": 17, "N*": 11}, "most_limiting_step": "2 N* → N2*, in the dose and purge of SiH3Cl. Its barrier on the bare face is 2.87 eV. Made ten times faster both ways, it raises the growth a few cycles later from 0.0019 to 0.0051, the most of 22 tried that pile up no residue. Over the last 20 of 200 more cycles the mean growth is 0.011 with that haste, and 0.0017 without."}}, "RPBE": {"outcomes": {"50 to 650 °C": "no growth of MoSi2"}, "°C": [100, 150, 200, 250, 300, 350, 400], "Mo in a cycle": [0, 0, 0, 0, 0, 0, 0], "Si in a cycle": [0, 0, 0, 0, 0, 0, 0], "Mo from the precursor alone, with no sink for its carbon": [0, 0, 0, 0, 0, 0, 0], "Mo from the precursor alone, if its residues can form solids, and its carbon graphite, with no barrier": [0, 0, 0, 0, 0, 0, 0], "C left in broken ligands by its first dose": [0, 0, 0, 0, 0, 0, 0], "at_400_°C_where_the_cycles_give_no_growth": {"left_on_each_nm2": {"Si*": 8.1, "H*": 0.071}, "most_limiting_step": "Mo((CH3)3CN)2(N(CH3)2)2* → Mo((CH3)3CN)2(N(CH3)2)* + N(CH3)2*, in the dose and purge of Mo((CH3)3CN)2(N(CH3)2)2. Its barrier on the bare face is 0.23 eV. Made ten times faster both ways, it raises the growth a few cycles later from 8.6e-08 to 7.7e-07, the most of 28 tried that pile up no residue. Over the last 20 of 200 more cycles the mean growth is 7.7e-07 with that haste, and 8.6e-08 without."}}, "rev-vdW-DF2, if every adsorbate crowds every other": {"50 to 275 °C": "no growth of MoSi2, with solid Si3N4 favoured", "300 to 350 °C": "no growth of MoSi2, with solid Si3N4 favoured; the precursor by itself deposits more if its residues can form MoN", "375 °C": "self-limited growth, with solid Si3N4 favoured; the precursor by itself deposits more if its residues can form MoN", "400 to 425 °C": "no growth of MoSi2, with solid Si3N4 favoured", "450 to 475 °C": "no growth of MoSi2", "500 to 650 °C": "no growth of MoSi2; the precursor by itself deposits more if its residues can form MoN"}, "rev-vdW-DF2, if a metal atom can join or leave the film with one halogen, as at a kink": {"50 to 475 °C": "no growth of MoSi2, with solid Si3N4 favoured", "500 to 650 °C": "unlimited growth, with solid Si3N4 favoured; the precursor by itself deposits more if its residues can form MoN"}}, "one_simulated_cycle": {"about": "Cycle 100 of rev-vdW-DF2's simulation at 400 °C, on each nm². Only the largest amounts are given.", "doses": [{"dose": "Mo((CH3)3CN)2(N(CH3)2)2", "gases_given_off_less_taken_up": {"CH3NCH2(g)": 0.011, "CH3C(CH2)CH3(g)": 0.011, "H2(g)": 0.011, "Mo((CH3)3CN)2(N(CH3)2)2(g)": -0.0058}, "left_after_its_purge": {"Si*": 17, "N*": 10}, "change_in_solids": {}}, {"dose": "SiH3Cl", "gases_given_off_less_taken_up": {"H2(g)": 0.029, "SiH3Cl(g)": -0.02, "SiCl2(g)": 0.0088}, "left_after_its_purge": {"Si*": 17, "N*": 10}, "change_in_solids": {}}]}, "simulated_window_up_to_400_°C": {"rev-vdW-DF2": "none", "r²SCAN+rVV10": "none", "optB88-vdW": "none", "RPBE": "none", "agreement": "No functional has one.", "rev-vdW-DF2, if every adsorbate crowds every other": "none", "rev-vdW-DF2, if a metal atom can join or leave the film with one halogen, as at a kink": "none"}}